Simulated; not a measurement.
{"formula": "K2TaCl6", "space_group": "Fm-3m", "property": "Bader charges", "method": {"name": "r²SCAN+rVV10, with Bader's analysis of the density", "program": "our DFT code", "known_error": "In our tests on over 100 crystals, our DFT code's and VASP's mean charges of an element differed by 0.01 e in the median, and by about 0.3 e at most, in perchlorates, where our DFT code's match a calculation with all the electrons."}, "notes": ["A Bader charge is not an oxidation state: in a salt it's usually smaller, and in an alloy it also counts how the atoms share the space.", "Our own script averages the atoms' charges, and gives any maximum of the density on a bond between two like atoms of a non-metal or metalloid to those atoms.", "The values leave out spin–orbit coupling.", "The remaining notes are on the crystal's structure and ground state.", "A real form can lie above another if it is made at high pressure or temperature. DFT can also misrank two forms, as r²SCAN puts rutile above anatase, and hcp Co above bcc.", "Without a U, the gap in r²SCAN+rVV10 of a compound with moments on an open d shell can be several times too narrow.", "The magnetic orders were compared without spin–orbit coupling, which is strong on Ta, and can change which is lowest.", "r²SCAN+rVV10 can choose the wrong magnetic order, or give one to a crystal that really has none."], "caution": "The crystal's structure or ground state is in some doubt; see the notes after the results.", "structure": {"cell": {"a": 9.799}, "sites": [["K", "8c", 0.25, 0.25, 0.25], ["Ta", "4a", 0, 0, 0], ["Cl", "24e", 0.2454, 0, 0]], "relaxed_in": "r²SCAN+rVV10", "starting_structure": "a measured one from the Crystallography Open Database"}, "values": {"mean_charges_e": {"K": 0.89, "Ta": 2.29, "Cl": -0.68}, "mean_basin_volumes_Å3": {"K": 21.8, "Ta": 12.0, "Cl": 29.9}}, "ground_state": {"method": "r²SCAN+rVV10", "program": "our DFT code", "energy_above_hull_meV_per_atom": 7, "magnetic_order": "ferromagnetic"}, "notes_on_the_results": {"notes": ["The remaining notes are on the crystal's structure and ground state.", "Its volume ends 6% smaller than in the measured structure from which it began, which is beyond the usual error.", "Another structure of this formula, one built by analogy with a form of K₂NbCl₆, in space group P4/mnc, lies 6 meV per atom below the crystal.", "A distortion to a lower symmetry strains the crystal by up to 1.4% and shifts atoms by up to 0.01 Å, which is averaged out in the structure that is given."]}, "run_times": {"this_property": ["Our DFT code, r²SCAN+rVV10 single point with Bader charges (9 atoms, 243 k-points, spin-polarised): 19 s on 16 vCPUs (AMD EPYC)."]}}